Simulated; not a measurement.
{"material": "amorphous Sn₄₀In₃₆Si₂₄ oxide", "family": "amorphous oxide semiconductors", "design": {"base": "Sn", "second": "In", "second_percent": 36, "third": "Si", "third_percent": 24, "fourth": null, "fourth_percent": 0}, "nominal_atomic_percent": {"In": 12.77, "O": 64.54, "Si": 8.51, "Sn": 14.18}, "method": "One cell of this glass, which learned potentials quenched from the melt and DFT then relaxed. One cell's values scatter about the glass's. Springs kept the hot anions from pairing. So fast a quench leaves more disorder than a real glass has, and the composition may really crystallise or unmix. VASP then calculated the cells in r²SCAN+rVV10 at one k-point, without spin. A cell counts as relaxed if no force is over 0.15 eV/Å. A learned potential proposes how the ions follow a strain or a field, and directions in which it slides are pinned. That can leave one cell's modulus a fifth too high. The moduli are Voigt's averages, an upper bound. Neighbours are counted within 1.32 times the cation's usual distance to its three nearest anions, and their means are over the cations. The mean bond length averages each kind of bond's median. The formation energy is from the elements' crystals and molecules, whose runs had their own cutoff and k-meshes, with no correction. The electrons' responses are plain r²SCAN's. The spectrum is of independent electrons on a finer mesh, with the empty bands raised by HSE06's shift. Tauc's line is fitted where α is 30,000 to 200,000 per cm, and no gap is given where it ends well below the cells' lowest transitions. The index is at 633 nm, from ε∞ in a finite field, with that spectrum's dispersion.", "check_against_measurements": {"summary": "Against measurements on dense films and bulk glasses of oxides and oxynitrides, this method's mean error, and its root-mean-square error in a change, were: density 1% low and 5% (45 cases); Young's modulus 18% low and 21% (29 cases); index 1% high and 3% (34 cases); dielectric constant κ 3% low and 37% (76 cases); Tauc gap 13% low and 23% (31 cases, and 1 with no value). Over amorphous materials of all sorts, they were 1% high and 2% for 50 bond lengths, and 1% high and 13% for 53 coordination numbers. No formation energy or thermal conductivity was compared.", "properties": {"density": {"bar": "met", "least_change_taken_as_resolved": "12%"}, "Young's modulus": {"bar": "missed, with an error in a change of 21% (23% among films), against a bar of 11% and 64% for predicting no change", "least_change_taken_as_resolved": "26%"}, "refractive index": {"bar": "missed, with an error in a change of 4.1% among films, against a bar of 3.5% and 19% for predicting no change", "least_change_taken_as_resolved": "7%"}, "dielectric constant κ": {"bar": "missed, with an error in a change of 37% (45% among films), against a bar of 15% and 90% for predicting no change", "least_change_taken_as_resolved": "57%"}, "mean bond length": {"bar": "missed, with an error in a change of 2.7% among films, against a bar of 2% and 22% for predicting no change", "least_change_taken_as_resolved": "4%"}, "mean coordination number": {"bar": "missed, with an error in a change of 13% (15% among films), against a bar of 10% and 69% for predicting no change", "least_change_taken_as_resolved": "17%"}}}, "atoms_in_the_cell": {"In": 12, "O": 64, "Si": 9, "Sn": 14}, "density_g_per_cm3": 5.658, "youngs_modulus_gpa": 98.005, "mean_coordination": 5.257, "mean_bond_length_angstrom": 2.012, "formation_energy_ev_per_atom": -2.037, "bulk_modulus_gpa": 81.133, "shear_modulus_gpa": 37.733, "failures": [], "structure_from_the_learned_potential": {"cubic_cell_side_angstrom": 10.856, "positions_angstrom": {"In": [[10.704, 7.546, 4.724], [4.448, 6.391, 7.031], [10.029, 3.038, 9.343], [7.481, 7.432, 5.247], [4.768, 2.559, 7.019], [5.741, 5.307, 2.764], [8.522, 8.443, 0.327], [2.255, 1.407, 0.85], [2.043, 4.391, 7.154], [3.514, 0.97, 3.646], [5.064, 2.79, 0.218], [5.885, 10.712, 1.65]], "O": [[8.259, 4.146, 6.818], [10.682, 6.775, 6.594], [7.031, 1.833, 2.608], [5.798, 4.537, 0.741], [3.939, 4.509, 3.271], [2.714, 5.139, 9.136], [6.926, 4.732, 9.105], [10.79, 9.571, 3.033], [0.034, 4.48, 7.944], [0.24, 1.001, 5.237], [3.215, 10.035, 4.683], [4.673, 8.301, 6.033], [1.657, 0.064, 7.284], [8.69, 5.824, 4.787], [6.985, 9.204, 6.332], [8.204, 0.493, 4.959], [6.319, 1.111, 0.04], [1.01, 9.434, 9.312], [5.337, 9.592, 10.661], [6.661, 1.628, 6.588], [7.744, 9.612, 1.959], [2.061, 5.65, 0.982], [6.678, 6.223, 6.845], [9.78, 1.322, 2.677], [4.59, 2.036, 5.005], [9.366, 6.418, 0.617], [2.917, 3.225, 0.103], [4.4, 10.266, 7.507], [6.976, 7.089, 10.782], [0.652, 1.36, 9.426], [9.222, 3.206, 4.461], [1.435, 3.83, 5.022], [8.701, 3.393, 0.117], [1.812, 1.867, 2.894], [10.106, 10.032, 0.546], [5.983, 7.205, 3.82], [1.803, 10.359, 1.231], [4.121, 9.253, 2.086], [2.628, 7.93, 7.841], [5.351, 7.869, 8.382], [7.812, 4.852, 2.211], [2.527, 6.184, 5.977], [9.914, 10.322, 7.118], [2.943, 7.881, 10.314], [8.983, 1.228, 8.696], [4.176, 4.438, 6.793], [0.664, 6.157, 3.393], [0.925, 9.199, 5.687], [3.057, 7.343, 3.549], [2.539, 2.389, 7.691], [3.084, 0.57, 9.658], [4.22, 1.329, 1.674], [10.565, 3.787, 2.301], [8.791, 9.074, 9.28], [0.557, 6.857, 9.152], [6.621, 10.262, 8.367], [0.505, 4.239, 10.591], [6.776, 3.84, 4.62], [5.102, 2.24, 8.978], [4.591, 6.739, 1.166], [5.654, 10.632, 3.78], [8.924, 6.121, 8.461], [8.983, 8.644, 4.51], [0.869, 7.959, 1.275]], "Si": [[0.479, 9.55, 1.509], [2.047, 1.133, 8.545], [1.719, 8.007, 9.192], [8.255, 4.32, 5.171], [2.121, 4.592, 10.512], [7.649, 5.314, 7.798], [10.49, 6.114, 8.006], [0.365, 10.637, 6.211], [5.7, 9.18, 7.364]], "Sn": [[0.079, 5.591, 1.48], [2.473, 5.408, 4.156], [5.174, 0.312, 9.431], [2.846, 9.319, 6.484], [8.977, 10.371, 3.366], [2.861, 7.668, 1.547], [7.633, 5.171, 0.129], [7.999, 0.214, 7.056], [10.15, 10.453, 9.349], [6.535, 1.705, 4.546], [4.649, 8.73, 3.918], [0.263, 2.551, 3.941], [8.646, 2.982, 2.197], [5.109, 7.676, 10.376]]}}, "structure_relaxed_by_dft": {"cubic_cell_side_angstrom": 10.82, "positions_angstrom": {"In": [[10.676, 7.45, 4.761], [4.355, 6.377, 7.107], [10.003, 3.03, 9.302], [7.483, 7.401, 5.247], [4.752, 2.579, 6.988], [5.726, 5.304, 2.759], [8.51, 8.404, 0.337], [2.246, 1.375, 0.791], [2.004, 4.362, 7.096], [3.491, 0.97, 3.606], [5.054, 2.791, 0.217], [5.892, 10.694, 1.641]], "O": [[8.239, 4.145, 6.817], [10.477, 6.858, 6.682], [6.969, 1.867, 2.585], [5.77, 4.541, 0.749], [3.937, 4.471, 3.266], [2.748, 5.157, 9.074], [6.795, 4.717, 9.082], [10.79, 9.579, 3.019], [0.035, 4.476, 7.901], [0.22, 0.962, 5.174], [3.224, 10.016, 4.674], [4.652, 8.242, 6.03], [1.649, 0.075, 7.237], [8.702, 5.799, 4.765], [6.955, 9.183, 6.292], [8.183, 0.503, 4.936], [6.341, 1.129, 0.031], [1.004, 9.408, 9.248], [5.335, 9.578, 10.639], [6.644, 1.641, 6.578], [7.737, 9.58, 1.952], [2.08, 5.633, 0.969], [6.661, 6.228, 6.849], [9.721, 1.321, 2.636], [4.558, 2.015, 4.987], [9.333, 6.4, 0.628], [2.915, 3.207, 0.056], [4.396, 10.236, 7.47], [6.954, 7.077, 10.743], [0.663, 1.354, 9.41], [9.203, 3.179, 4.464], [1.432, 3.782, 4.985], [8.666, 3.388, 0.088], [1.781, 1.827, 2.83], [10.08, 10.018, 0.528], [6.001, 7.194, 3.799], [1.837, 10.271, 1.179], [4.121, 9.241, 2.093], [2.623, 7.888, 7.825], [5.326, 7.846, 8.383], [7.795, 4.848, 2.2], [2.408, 6.184, 5.96], [9.878, 10.272, 7.082], [2.935, 7.874, 10.301], [8.96, 1.225, 8.647], [4.141, 4.45, 6.677], [0.671, 6.119, 3.383], [0.94, 9.135, 5.665], [3.059, 7.323, 3.56], [2.535, 2.392, 7.666], [3.09, 0.546, 9.607], [4.206, 1.32, 1.643], [10.523, 3.781, 2.275], [8.779, 8.989, 9.236], [0.556, 6.82, 9.185], [6.616, 10.221, 8.341], [0.518, 4.236, 10.528], [6.758, 3.837, 4.619], [5.081, 2.252, 8.942], [4.581, 6.734, 1.204], [5.671, 10.596, 3.774], [8.875, 5.99, 8.588], [8.989, 8.613, 4.51], [0.844, 7.911, 1.271]], "Si": [[0.483, 9.516, 1.491], [2.044, 1.125, 8.509], [1.712, 7.978, 9.181], [8.245, 4.301, 5.166], [2.14, 4.59, 10.453], [7.588, 5.286, 7.806], [10.421, 6.096, 8.055], [0.359, 10.576, 6.167], [5.686, 9.136, 7.343]], "Sn": [[0.097, 5.582, 1.463], [2.479, 5.379, 4.147], [5.186, 0.324, 9.395], [2.844, 9.29, 6.466], [8.97, 10.327, 3.367], [2.849, 7.676, 1.567], [7.6, 5.164, 0.11], [7.968, 0.207, 7.01], [10.103, 10.405, 9.297], [6.509, 1.709, 4.53], [4.662, 8.708, 3.922], [0.253, 2.529, 3.892], [8.601, 2.98, 2.16], [5.094, 7.668, 10.378]]}}, "run_times": ["melt and quench on the learned potential PET-MAD-S 1.6 (with VASP's single points, to correct its pressure), 6 runs (96 to 101 atoms): 3,853 to 5,223 s each on 16 vCPUs (AMD EPYC, Intel Xeon).", "r²SCAN+rVV10 relaxation in VASP, 6 runs (96 to 101 atoms): 638 to 3,324 s each on 16 vCPUs (AMD EPYC, Intel Xeon).", "r²SCAN response to a field in VASP, 4 runs (96 to 101 atoms): 2,203 to 3,115 s each on 16 vCPUs (AMD EPYC).", "r²SCAN+rVV10 force constants in VASP, 4 runs (96 to 101 atoms): 944 to 2,067 s each on 16 vCPUs (AMD EPYC).", "r²SCAN+rVV10 elastic constants in VASP, 5 runs (96 to 101 atoms): 1,228 to 2,042 s each on 16 vCPUs (AMD EPYC, Intel Xeon).", "HSE06 levels in VASP, 4 runs (96 to 101 atoms): 287 to 376 s each on 16 vCPUs (AMD EPYC).", "r²SCAN optical spectrum in VASP, 4 runs (96 to 101 atoms): 892 to 2,140 s each on 16 vCPUs (AMD EPYC, Intel Xeon).", "r²SCAN+rVV10 elastic constants in VASP, with no result: 1,163 s on 16 vCPUs (AMD EPYC)."]}